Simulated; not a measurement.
{"film": "amorphous Ga₂O₃", "defect": "an oxygen vacancy", "method": "Plane-wave PAW DFT in VASP 6.6.1, with the potentials In_d, Ga_d_GW, Zn, O and H, at 450 eV, in a periodic amorphous cell of about 72 metal atoms, made self-consistent at the one k-point (¼, ¼, ¼). Each run begins with a rough one in PBEsol, which in a charged cell gives a BRMIX warning, as it starts from neutral atoms. Every run is a single point at a structure that r²SCAN relaxed in our DFT code, in a cell that a learned potential had quenched. A defect's structure is a minimum from a search about one site. It needn't be the lowest there, nor its charge the stable one. The cell has one defect for about 100 O, and a uniform background cancels any charge. Its O are matched to the perfect film's by the least movement, which also names any vacant site, and a distance from the defect is from the nearest of that site and its H. r²SCAN and LAK are meta-GGAs, and HSE06 is a screened hybrid. A shift is a core electron's binding energy, as XPS sees it, less its element's mean in the perfect cell. An initial-state shift has no hole, and is that of the depth of r²SCAN's 1s level, for the metals too. A shift with the hole comes from the cost in total energy of taking an electron from one atom's O 1s, In 3d, Ga 2p or Zn 2p shell and out of the cell, while the valence electrons relax, without spin, and the atoms and the other core electrons are held. That cost less the 1s level's depth is set against its mean over eight O, or two atoms of that metal, drawn at random from the perfect cell, and the difference is added to the initial-state shift. A defect's cell is aligned with the perfect one on the levels of the half of the atoms that lie furthest from the defect. The atoms described are any hydroxyl's O, the nearest metal to any H on metal and, where electrons are trapped, the nearby metal or pair of metals whose spheres gain most s electrons in r²SCAN. Beside an H, those must also match the metals that hold the electrons in our DFT code. If that leaves no O or no metal, the most changed one is added, which is that within 4 Å whose 1s level the defect moves most, up or down. In, Ga and Zn count as bonded to O within 2.65, 2.35 and 2.5 Å, and to H within 2.45, 2.2 and 2.25, and H to O within 1.3.", "film's_making": "The film is modelled by 8 cubic, periodic and stoichiometric cells of 180 atoms, with no surface and no hydrogen of their own. A learned potential cooled each from a melt, at 10 K/ps from 1,900 to 700 K, at no pressure. r²SCAN relaxed the cells to zero pressure, though a cube keeps a shear stress of about 1 GPa, and aged them: it put a vacancy (neutral, and +2) or a proton at each O, or a hydride beside each metal atom, relaxed, undid that and relaxed again, and kept any form that was over 0.04 eV lower with no O–O or metal–metal bond. A wider search can still find lower ones. A sputtered or ALD film isn't made so, and its structure may differ.", "known_errors": "An initial-state shift can have the wrong sign beside a defect: in our first 450 or so defects, r²SCAN's hole added 0.4 to 1.0 eV at a hydroxyl, and took 0.3 to 1.0 eV from a metal with trapped electrons, 0.2 ± 0.1 from a hydride's metal and 0.1 ± 0.2 from an O beside a vacancy. Beside a charged defect that was alone, with no free carriers, the shifts would be roughly 0.2 eV higher for each positive charge and lower for each negative one, which can be 100% of them, and that isn't added. The few drawn atoms leave the zero of the shifts with a hole unsure by about 0.04 eV, or 8% of a shift of 0.5 eV. In five defects' cells, a cutoff of 600 eV or four k-points moved r²SCAN's shifts by at most 0.01 eV, or 2% of their mean size. Between gases, such shifts were within about 5% of those of PySCF with all electrons, though each metal had only two or three gases. No larger cell was tried, and no second code has repeated a film.", "lab_check": "Against hydroxyls' measured O 1s shifts in eight crystalline hydroxides and oxyhydroxides, r²SCAN's were 14% (0.16 eV) off on average, mostly too small, which passes our bar of 25%. LAK's and HSE06's were 12% off. In amorphous InGaZnO₄, ZnGa₂O₄ and ZnAl₂O₄, seven separations of O 1s from a metal's line, less the same in that metal's own oxide, were 92% (0.23 eV) off in r²SCAN, which misses that bar, though the sources themselves scatter by 0.1 to 0.3 eV. The shifts of metal–metal bonds in GaSe and InSe had the right sign and were 33% too small, but are too few for a test. No shift at a vacancy or a hydride was checked.", "series": "XPS shifts: oxygen vacancies in amorphous Ga₂O₃", "cell": {"name": "cell 5, site 116", "atoms_with_no_defect": "Ga72 O108", "side_Å": 12.87, "film's_density_g/cm³": 5.26}, "charge": "0", "metals_about_the_vacant_site_in_the_perfect_film": "Ga3", "atoms_within_4_Å_of_the_defect_or_described_below,_by_their_numbers_in_this_cell,_xyz_in_Å": "the vacant site: 0.00 0.00 0.00; O 132: 0.54 -1.17 1.45; O 72: -0.30 -1.27 -1.48; Ga 9: 0.69 0.24 -1.92; O 137: -1.65 1.01 0.72; Ga 25: -0.43 -2.05 0.16; Ga 0: -0.93 -0.10 2.13; O 147: 1.92 1.32 -1.09; O 124: -2.08 -1.51 0.92; O 90: 1.15 1.96 1.82; Ga 61: 2.54 1.37 0.69; Ga 3: -3.15 -0.07 0.11; O 172: -0.43 1.40 -2.84; Ga 31: 2.33 -1.93 1.38; O 160: 3.26 -0.26 1.03; O 117: 2.25 -2.68 -0.35; Ga 35: -1.98 2.81 1.08; O 114: 1.56 -0.84 -3.19; O 140: -3.22 -0.45 -1.69; O 177: -0.67 3.62 0.12; O 175: -0.49 -3.89 0.11", "about_this_form": ["Ga 35 gains under 0.2 e of Bader charge in our DFT code's r²SCAN, or a tenth of the two trapped electrons, so it isn't counted as sharing them."], "atoms": [{"line": "O 1s of atom 90", "is": "the most changed O within 4 Å", "neighbours_(and_how_many_O_each_metal_has)": "Ga at 1.88 Å (5 O), Ga at 1.89 Å (4 O), Ga at 1.95 Å (4 O)", "from_the_defect_Å": 2.91, "in_the_perfect_film": "Ga at 1.91 Å (5 O), Ga at 1.96 Å (4 O), Ga at 1.97 Å (5 O), Ga at 2.14 Å (4 O)", "moved_from_there_Å": 0.23, "initial-state_shift_in_r²SCAN_eV": 0.66, "of_which_the_change_from_the_perfect_film_eV": -0.64, "shift_with_the_hole_eV": {"r²SCAN": 0.52, "LAK": 0.54, "HSE06": 0.54}}, {"line": "Ga 2p of atom 0", "is": "a metal with a share of the trapped electrons", "neighbours": "O at 1.93, 1.94 and 2.18 Å; nearest metal Ga at 2.45 Å", "from_the_defect_Å": 2.33, "in_the_perfect_film": "O at 1.84, 1.88, 1.94, 1.97 and 2.25 Å; nearest metal Ga at 2.77 Å", "moved_from_there_Å": 1.01, "s_electrons_gained_in_r²SCAN": 0.17, "initial-state_shift_in_r²SCAN_eV": 0.44, "of_which_the_change_from_the_perfect_film_eV": 0.01, "shift_with_the_hole_eV": {"r²SCAN": 0.01, "LAK": 0.03, "HSE06": -0.01}}, {"line": "Ga 2p of atom 35", "is": "a metal that gains s electrons but holds little of the trapped ones", "neighbours": "O at 1.81, 1.85, 1.87 and 1.94 Å; nearest metal Ga at 2.77 Å", "from_the_defect_Å": 3.61, "in_the_perfect_film": "O at 1.83, 1.91, 1.94, 1.97 and 2.01 Å; nearest metal Ga at 2.83 Å", "moved_from_there_Å": 0.66, "s_electrons_gained_in_r²SCAN": 0.04, "initial-state_shift_in_r²SCAN_eV": -0.57, "of_which_the_change_from_the_perfect_film_eV": 0.11, "shift_with_the_hole_eV": {"r²SCAN": -0.61, "LAK": -0.62, "HSE06": -0.64}}], "other_atoms_within_4_Å": {"columns": "the atom (and its neighbours), its distance from the defect in Å, its initial-state shift in r²SCAN, and the change in that from the perfect film, in eV", "rows": ["O 132 (Ga3) 1.94 0.41 0.56", "O 72 (Ga3, was Ga4) 1.97 0.35 0.57", "Ga 9 (4 O, was 5 O) 2.05 0.51 0.44", "O 137 (Ga3) 2.07 -0.21 -0.36", "Ga 25 (4 O, was 5 O) 2.10 0.19 0.44", "O 147 (Ga3) 2.57 0.69 0.50", "O 124 (Ga4, was Ga3) 2.73 0.10 0.27", "Ga 61 (4 O) 2.97 0.27 -0.21", "Ga 3 (5 O, was 4 O) 3.15 -0.29 -0.22", "O 172 (Ga3) 3.19 0.61 0.12", "Ga 31 (5 O) 3.32 0.09 0.03", "O 160 (Ga3) 3.43 -0.16 -0.26", "O 117 (Ga2) 3.52 -0.66 -0.29", "O 114 (Ga3) 3.65 0.24 0.21", "O 140 (Ga3) 3.66 0.15 0.08", "O 177 (Ga2) 3.69 -1.26 -0.18", "O 175 (Ga3) 3.92 0.60 0.50"]}, "initial-state_shifts_in_r²SCAN_of_the_cell's_107_O": {"mean_change_from_the_perfect_film_of_the_13_within_4_Å_eV": 0.08, "greatest_eV": {"here": 0.69, "at_the_same_sites_in_the_perfect_film": 1.3}, "number_over_+0.8_eV": {"here": 0, "at_the_same_sites_in_the_perfect_film": 1}}, "mean_seconds_for_one_hole_on_16_vCPUs,_with_the_last_two_starting_from_r²SCAN's_orbitals": {"the start in PBEsol": 296, "r²SCAN": 383, "LAK": 377, "HSE06": 2791}, "run_times": ["r²SCAN ground state, with core levels and field gradients, in VASP, 2 runs (179 to 180 atoms): 431 to 764 s each on 16 vCPUs (AMD EPYC).", "single points with a core hole in r²SCAN, then LAK, then HSE06, in VASP, 3 runs (179 atoms): 3,355 to 4,395 s each on 16 vCPUs (AMD EPYC, Intel Xeon).", "LAK ground state, with core levels and field gradients, in VASP (179 atoms): 581 s on 16 vCPUs (Intel Xeon).", "HSE06 ground state, with core levels and field gradients, in VASP (179 atoms): 3,903 s on 16 vCPUs (AMD EPYC)."]}